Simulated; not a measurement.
{"formula": "La3InO6", "space_group": "Cmc2_1", "property": "point defect", "of": {"defect": "Ni on In's site"}, "method": {"name": "r²SCAN supercell at one k-point, searched from several starting structures in PBEsol, relaxed in VASP, given its energies by single points in our DFT code, corrected for its size, and set against HSE06's band edges", "program": "VASP 6.6.1 for the supercells' structures, with our DFT code for their energies, our DFT code for the band edges and the permittivity, and pydefect 0.10.1 for the correction", "known_error": "Twenty-nine levels of Ti to Cu, nearly all in tetrahedral semiconductors, were 0.2 eV from measured ones on average, but both in gaps of over 3.5 eV were 0.8 too high; formation energies were 0.5 eV off for Schottky and Frenkel pairs, nearly all in halides, and a like calculation of neutral oxygen vacancies was 0.8 eV off. All those tests but the oxygen vacancies' had VASP's energies for the supercells, and not our DFT code's. The cells weren't relaxed again in our DFT code, which would usually change the energies only slightly."}, "notes": ["Charges from +3 to −3 were calculated, in a supercell of 60 atoms whose images lie 9.6 Å apart. There, at one mean-value k-point, away from Γ, VASP relaxed 39 defect structures with PBEsol, and then, with r²SCAN, the best at each charge that the defect held. A relaxation stops, often at its first step in the second functional, once it is predicted to gain under 4 meV more in the first or 8 meV in the second, and that gain is counted. One that runs out of steps may have up to 50 meV left. The size correction (after Kumagai and Oba) uses a static permittivity of 17.3 to 18.4 by axis.", "The remaining notes are on the crystal's structure and ground state.", "The gap in r²SCAN is typically 20 to 30% too narrow, by our tests."], "caution": "Some of these results are doubtful; see the notes after them.", "values": {"host_band_gap_eV": 4.28, "stable_charges": null, "transition_levels": [{"charges": "+3/+2", "above_valence_band_eV": 0.04, "below_conduction_band_eV": 4.24}, {"charges": "+2/+1", "above_valence_band_eV": 0.64, "below_conduction_band_eV": 3.63}, {"charges": "+1/0", "above_valence_band_eV": null, "below_conduction_band_eV": null}, {"charges": "0/-1", "above_valence_band_eV": null, "below_conduction_band_eV": null}, {"charges": "-1/-2", "above_valence_band_eV": 3.39, "below_conduction_band_eV": 0.89}, {"charges": "-2/-3", "above_valence_band_eV": 4.21, "below_conduction_band_eV": 0.07}], "formation_energy_with_fermi_level_at_valence_band_top_eV": {"+3": -1.41, "+2": -1.37, "+1": -0.73, "0": null, "-1": 3.08, "-2": 6.47, "-3": 10.68}, "formation_energy_with_fermi_level_in_mid_gap_eV": null, "growth_for_these_energies": {"favours_the_defect": "most", "chemical_potentials_from_elements_at_0_K_eV": {"Ni": -1.58, "In": -3.13}, "in_equilibrium_with": ["the phases into which the crystal would decompose, in its place", "solid LaInO₃ from the Materials Project", "solid LaNiO₃ from the Materials Project"]}, "unpaired_electrons": {"+3": 0, "+2": null, "+1": 4, "0": 3, "-1": 2, "-2": 1, "-3": 0}}, "structure": {"cell": {"a": 9.466, "b": 11.902, "c": 5.842}, "sites": [["La", "4a", 0, 0.1034, 0], ["La", "8b", 0.1958, 0.3934, 0.0432], ["In", "4a", 0, 0.314, 0.5678], ["O", "4a", 0, 0.2823, 0.2256], ["O", "4a", 0, 0.4681, 0.734], ["O", "8b", 0.1594, 0.0135, 0.2732], ["O", "8b", 0.1595, 0.2365, 0.7569]], "relaxed_in": "r²SCAN", "starting_structure": "a calculated one from the Alexandria database"}, "ground_state": {"method": "r²SCAN", "program": "our DFT code", "energy_above_hull_meV_per_atom": 29, "magnetic_order": "none"}, "notes_on_the_results": {"notes": ["Aligned by the mean electrostatic potential, HSE06's valence-band top lies 0.68 eV below r²SCAN's, and its conduction-band bottom 0.30 eV above r²SCAN's, whose gap is 3.30 eV with the supercell's settings. Unless it is said below, a deep level stays put while those edges move, so its depth changes by that edge's shift.", "The formation energies and levels are from single points in our DFT code with r²SCAN, at the same k-point, on the structures that VASP relaxed: the perfect cell's and the defect's at charges of +3, +2, +1, 0, −1, −2 and −3, and also as the trapped hole distorts it. The elements' energies are our DFT code's too, as the chemical potentials are. The structures, the spins, the orbitals that decide which states count and the relaxation that follows a capture are VASP's. So are r²SCAN's own gap and band edges above, and the energy by which the perfect crystal traps a carrier, which therefore compares only roughly with the energies here.", "At a charge of −1, with two unpaired electrons and 81% of the atoms' spin on one Ni, it has 3 O at 1.85 to 1.89 Å, where In had 4 O at 2.03 to 2.09 Å (of which 1 O is now 3.17 Å away), and lies 0.4 Å off the site, and one O atom has moved 0.7 Å away from the defect's site. At a charge of −2, with one unpaired electron and 89% of the atoms' spin on one Ni, it has 3 O at 1.87 to 2.00 Å, where In had 4 O at 2.03 to 2.09 Å (of which 1 O is now 3.46 Å away), and lies 0.7 Å off the site, and one O atom has moved 0.8 Å away from the defect's site. At a charge of +1, with four unpaired electrons and 54% of the atoms' spin on one Ni, it has 4 O at 1.77 to 1.86 Å, where In had 4 O at 2.03 to 2.09 Å. At a charge of −3, it has 2 O at 1.81 to 1.84 Å, where In had 4 O at 2.03 to 2.09 Å (of which 2 O are now 3.62 Å away), and lies 0.9 Å off the site, and one O atom has moved 1.1 Å away from the defect's site. At a charge of +2, with five unpaired electrons and 45% of the atoms' spin on one Ni, it has 4 O at 1.76 to 1.80 Å, where In had 4 O at 2.03 to 2.09 Å.", "These energies put the crystal 29 meV per atom above its competing phases of other formulas, which is within the functional's error, so it is taken as level with them, which narrows the chemical potentials' range or fixes them.", "The following capture's numbers are only for information, and aren't settled, since the energy of one of its two charges isn't. At a charge of +1 the defect can capture an electron from the conduction-band bottom, which frees 2.33 eV. Its luminescence isn't settled, since with the atoms held the charge of 0 came out below its relaxed state, so these numbers are only for information. The relaxation is −0.31 eV within the cell, and 0.04 eV with the correction for its size, which would put the emission's peak at 2.29 eV. This capture is at the level (+1/0), 1.95 eV above the valence-band top and 2.33 eV below the conduction-band bottom. That isn't among the levels above, since the state at a charge of 0 misses being stable by 0.04 eV where it comes nearest. In that state, with three unpaired electrons and 63% of the atoms' spin on one Ni, it has 3 O at 1.72 to 1.79 Å, where In had 4 O at 2.03 to 2.09 Å (of which 1 O is now 3.28 Å away), and lies 0.6 Å off the site, and one O atom has moved 0.7 Å away from the defect's site.", "Where Ni has a partly filled d or f shell, its levels are less sure, since r²SCAN misplaces such a shell. The spin isn't settled, since with one unpaired electron the charge of +2 lies only about 0.13 eV higher than with five. That near the valence-band top, and at so high a charge, (+3/+2) may not lie in the gap at all, given the error of the correction for the cell's size. That near the conduction-band bottom, and at so high a charge, (−2/−3) may not lie in the gap at all, given the error of the correction for the cell's size.", "At a charge of 0 the search missed a lower structure, that of the next charge, so its energy and levels aren't settled. That charge may be the lowest in mid-gap, so the energy there isn't settled.", "These numbers aren't settled, and are only for information. The charges that came out stable are +3, +2, +1, −1, −2 and −3. With the Fermi level at the valence-band top, the formation energy came out at 1.22 eV at a charge of 0. Counted from the valence-band top, the runs put the level (+1/−1) at 1.90 eV. In mid-gap the formation energy came out at 0.94 eV.", "O₂ is taken as no richer than at 1000 K and 1 bar, and all else is at 0 K. With the Fermi level less than 0.73 eV above the valence-band top, or less than 1.20 eV below the conduction-band bottom, its energy is below zero, so it would form until it had pushed the Fermi level back.", "The level (+3/+2) lies inside r²SCAN's own valence band, and would leave the gap if it moved with that edge to HSE06's. The level (+2/+1) lies inside r²SCAN's own valence band, and would leave the gap if it moved with that edge to HSE06's. The level (−2/−3) lies inside r²SCAN's own conduction band, and would leave the gap if it moved with that edge to HSE06's. By this method, the last hole at a charge of +3 and +2 is bound hardly more deeply, if at all, than one that traps itself in the perfect crystal, which gains 0.50 eV with its self-interaction avoided. So it may belong or pass to the host, and those charges may not be stable. By this method, the last electron at a charge of −3 is bound hardly more deeply, if at all, than one that traps itself in the perfect crystal, which gains perhaps 0.26 eV with its self-interaction avoided. So it may belong or pass to the host, and that charge may not be stable. Its structure at a charge of +3 isn't described here, and may differ by bonds that are broken or made. Only the nearest neighbours are listed, so longer bonds may be left out. HSE06 often makes so wide a gap too narrow, by a few tenths of an eV or, in the widest, by over 2 eV, so levels may lie further from one edge or both than is given, and one just inside the true gap may be missed. The edges' error also passes into the formation energies of charged states, and of those with a shallow or localised carrier."]}, "run_times": {"this_property": ["Our DFT code, r²SCAN single point, 10 runs: from 20 s (20 atoms, 32 k-points) to 3.0 min (60 atoms, 1 k-point, spin-polarised, charged cell) on 4 vCPUs (Intel Xeon), summing to 15 min.", "Our DFT code, HSE06 single point with band energies (20 atoms, 16 k-points, bands at 2 k-points): 47 s on 16 vCPUs (AMD EPYC 9R45).", "Our DFT code, r²SCAN single point with band energies, 2 runs (20 atoms, 54 k-points): 40 s (bands at 13 k-points) and 64 s (bands at 4 k-points) on 4 vCPUs.", "Our DFT code, r²SCAN DFPT Γ-point phonons, permittivity and Born charges with their ground state (20 atoms, 32 k-points, further k-points of its own for the field's response): 1.7 min on 16 vCPUs (AMD EPYC).", "pydefect, finite-size charge corrections, 53 runs: 2 to 5 s each on 4 vCPUs, summing to 2.2 min.", "Its runs, timed or not, include those on the perfect crystal, and any on an element, but not those behind its hull of competing phases."]}}